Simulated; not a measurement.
{"formula": "Cu2SiS3", "space_group": "Cc", "property": "phonon spectrum", "method": {"name": "harmonic phonons by finite displacements in r²SCAN", "program": "The DFT code for the forces and phonopy 4.13 for the interpolation, with our own scripts for the force constants and sums", "known_error": "In our tests of r²SCAN on insulators without moments, the highest optical frequency at Γ, without any longitudinal shift, was typically 1.3% from the measured one (91 crystals) and the entropy at 298 K 1.2% (62), with nine in ten within about 6 and 4%, but one soft polar mode was 30% too low."}, "notes": ["The force constants are from frozen waves at 6 distinct wavevectors, on a superlattice that is at least 12 Å across.", "The LO–TO splitting is from Born charges and ε∞ found by perturbation theory with r²SCAN.", "The optical frequencies at Γ are without the shift of the longitudinal modes.", "The sums over the modes are given whether or not the crystal survives to each temperature, and leave out anharmonicity and thermal expansion.", "An instability between the calculated wavevectors could be missed, as could a weak one to a uniform strain.", "The Debye temperature is that of a Debye spectrum with the same mean frequency, and can lie far from the usual one, which rests on the sound waves.", "The dispersion's lines are in the reciprocal axes of the conventional cell, and run from Γ up to the wave that doubles the primitive cell. A point with * is interpolated, which is least sure for the lowest branches, and can make a real mode imaginary. At ζ = 0 the longitudinal modes have their shift for that direction.", "Wavevectors q are in the reciprocal axes of the conventional cell.", "The remaining notes are on the crystal's structure and ground state.", "A crystal with this formula and space group has been made, but this one began from another, predicted structure, and needn't have the same arrangement of atoms.", "r²SCAN puts Cu's and Ag's filled d levels too high, so such a compound's gap is typically 0.6 to 1.1 eV too narrow, and can close."], "caution": "The crystal's structure or ground state is in some doubt; see the notes after the results.", "structure": {"cell": {"a": 10.975, "b": 6.319, "c": 7.01, "beta": 120.54}, "sites": [["Cu", "4a", 0, 0.0807, 0], ["Cu", "4a", 0.1671, 0.4139, 0.5263], ["Si", "4a", 0.3163, 0.0831, 0.9914], ["S", "4a", 0.1274, 0.0865, 0.3744], ["S", "4a", 0.2924, 0.4044, 0.9005], ["S", "4a", 0.4456, 0.0746, 0.3682]], "relaxed_in": "r²SCAN", "starting_structure": "a calculated one from the Alexandria database"}, "values": {"has_imaginary_modes": false, "highest_frequency_cm-1": 578, "optical_frequencies_at_gamma_cm-1": [67, 68, 74, 82, 90, 96, 113, 115, 131, 140, 166, 169, 198, 201, 239, 249, 266, 280, 282, 285, 297, 307, 308, 312, 339, 339, 349, 365, 404, 464, 500, 554, 555], "highest_longitudinal_frequency_at_gamma_cm-1": 578, "frequencies_at_zone_boundary_cm-1": {"q = (0, 0, 1/2)": [56, 56, 60, 60, 84, 84, 93, 93, 114, 114, 122, 122, 178, 178, 182, 182, 210, 210, 255, 255, 280, 280, 301, 301, 305, 305, 317, 317, 339, 339, 395, 395, 490, 490, 553, 553], "q = (1, 0, 0)": [63, 73, 75, 77, 80, 84, 86, 93, 103, 114, 125, 139, 141, 181, 182, 206, 210, 240, 245, 252, 273, 286, 288, 295, 304, 306, 309, 327, 333, 343, 360, 402, 470, 518, 553, 572], "q = (1/2, 1/2, 1/2)": [64, 72, 75, 77, 81, 84, 88, 90, 106, 110, 125, 130, 181, 185, 188, 192, 213, 218, 244, 248, 277, 285, 296, 299, 300, 306, 316, 322, 333, 336, 387, 392, 485, 491, 562, 573], "q = (1/2, 1/2, 0)": [66, 69, 72, 73, 76, 84, 84, 93, 103, 111, 124, 134, 144, 176, 180, 202, 209, 242, 242, 246, 279, 280, 290, 293, 302, 306, 316, 332, 336, 345, 363, 401, 471, 509, 564, 574], "q = (1, 0, 1/2)": [66, 66, 72, 72, 80, 80, 87, 87, 105, 105, 126, 126, 178, 178, 190, 190, 212, 212, 248, 248, 280, 280, 293, 293, 303, 303, 324, 324, 340, 340, 391, 391, 488, 488, 566, 566]}, "dispersion_cm-1": {"(ζ, 0, 0)": {"ζ = 0": [0, 0, 0, 67, 68, 74, 82, 90, 96, 113, 115, 131, 140, 168, 169, 198, 202, 239, 249, 266, 280, 282, 287, 298, 307, 309, 312, 339, 340, 349, 365, 404, 464, 510, 554, 566], "ζ = 1/2*": [51, 52, 71, 77, 79, 80, 86, 92, 93, 112, 113, 134, 140, 171, 174, 202, 206, 242, 245, 258, 276, 285, 286, 298, 303, 309, 311, 332, 337, 347, 364, 403, 467, 514, 553, 569], "ζ = 1": [63, 73, 75, 77, 80, 84, 86, 93, 103, 114, 125, 139, 141, 181, 182, 206, 210, 240, 245, 252, 273, 286, 288, 295, 304, 306, 309, 327, 333, 343, 360, 402, 470, 518, 553, 572]}, "(0, ζ, 0)": {"ζ = 0": [0, 0, 0, 67, 68, 75, 82, 90, 96, 113, 115, 131, 140, 166, 171, 198, 201, 239, 249, 266, 281, 282, 285, 297, 307, 308, 314, 339, 340, 349, 365, 405, 470, 500, 555, 578], "ζ = 1/2*": [62, 64, 70, 75, 79, 81, 88, 91, 101, 113, 123, 135, 142, 173, 182, 201, 210, 242, 243, 248, 277, 284, 290, 294, 300, 307, 316, 333, 334, 345, 361, 401, 471, 510, 562, 576], "ζ = 1": [63, 73, 75, 77, 80, 84, 86, 93, 103, 114, 125, 139, 141, 181, 182, 206, 210, 240, 245, 252, 273, 286, 288, 295, 304, 306, 309, 327, 333, 343, 360, 402, 470, 518, 553, 572]}, "(0, 0, ζ)": {"ζ = 0": [0, 0, 0, 67, 68, 74, 82, 90, 96, 113, 115, 131, 140, 167, 169, 198, 201, 239, 249, 266, 280, 285, 287, 297, 307, 309, 312, 339, 349, 358, 386, 404, 464, 505, 554, 556], "ζ = 1/4*": [35, 36, 65, 67, 77, 78, 84, 93, 99, 114, 115, 129, 156, 172, 173, 194, 196, 235, 250, 261, 282, 282, 293, 300, 305, 311, 312, 327, 345, 348, 389, 401, 474, 501, 553, 555], "ζ = 1/2": [56, 56, 60, 60, 84, 84, 93, 93, 114, 114, 122, 122, 178, 178, 182, 182, 210, 210, 255, 255, 280, 280, 301, 301, 305, 305, 317, 317, 339, 339, 395, 395, 490, 490, 553, 553]}}, "density_of_states": {"bin_width_cm-1": 40, "percent_of_modes": [0, 13, 15, 6, 9, 5, 9, 17, 8, 4, 2, 2, 4, 2, 4]}, "mean_frequency_cm-1": 241, "mean_frequency_by_element_cm-1": {"Cu": 120, "Si": 356, "S": 284}, "debye_temperature_of_the_mean_frequency_K": 463, "widest_gap_cm-1": 59, "branch_groups": [{"branches": 20, "range_cm-1": [0, 266], "kinetic_energy_percent": {"Cu": 55, "S": 33, "Si": 11}}, {"branches": 12, "range_cm-1": [273, 405], "kinetic_energy_percent": {"S": 80, "Si": 12}}, {"branches": 2, "range_cm-1": [464, 518], "kinetic_energy_percent": {"Si": 52, "S": 48}}, {"branches": 2, "range_cm-1": [551, 578], "kinetic_energy_percent": {"Si": 63, "S": 37}}], "zero_point_energy_meV_per_atom": 44.9, "vibrational_free_energy_meV_per_atom": {"50 K": 44, "100 K": 41, "200 K": 26, "298 K": 2, "600 K": -113, "1000 K": -324}, "vibrational_entropy_J_per_K_mol_atoms": {"50 K": 2.9, "100 K": 8.9, "200 K": 19.7, "298 K": 27.9, "600 K": 44.0, "1000 K": 56.5}, "isochoric_heat_capacity_J_per_K_mol_atoms": {"50 K": 5.7, "100 K": 12.0, "200 K": 19.0, "298 K": 21.8, "600 K": 24.1, "1000 K": 24.6}, "isochoric_specific_heat_at_298_K_J_per_g_K": 0.52, "mean_on_site_force_constant_N_per_m": {"Cu": 71, "Si": 253, "S": 176}, "rms_displacement_along_one_axis_at_298_K_Å": {"Cu": 0.12, "Si": 0.083, "S": 0.089}, "rms_displacement_along_one_axis_at_0_K_Å": {"Cu": 0.052, "Si": 0.048, "S": 0.049}, "rms_displacement_by_axis_at_298_K_Å": {"Cu": {"a": 0.122, "b": 0.122, "c": 0.113}, "Si": {"a": 0.083, "b": 0.081, "c": 0.082}, "S": {"a": 0.089, "b": 0.088, "c": 0.089}}}, "ground_state": {"method": "r²SCAN", "program": "dft", "energy_above_hull_meV_per_atom": 22, "magnetic_order": "none"}, "notes_on_the_results": {"notes": ["The zone's boundary is listed only where a wave doubles the cell. The softest mode there has 70% of its kinetic energy on Cu and 25% on S. Cu moves furthest.", "The remaining notes are on the crystal's structure and ground state.", "Another structure of this formula, one from the Materials Project in space group Cc too but with its atoms arranged differently, lies 16 meV per atom below the crystal."]}, "run_times": {"this_property": ["r²SCAN single point, 163 runs: from 14 s (12 atoms, 288 k-points) to 50 s (24 atoms, 144 k-points) on 16 vCPUs (AMD EPYC), summing to 88 min.", "r²SCAN DFPT permittivity and Born charges with their ground state (12 atoms, 120 k-points, further k-points of its own for the field's response): 95 s on 16 vCPUs (AMD EPYC).", "phonopy, phonon spectrum and thermal properties from given force constants (12 atoms): 18 s on 4 vCPUs (Intel Xeon).", "phonopy, phonon density of states from given force constants (12 atoms): 9 s on 4 vCPUs (Intel Xeon).", "phonopy, phonon dispersion from given force constants (12 atoms): 1 s on 4 vCPUs (Intel Xeon).", "Together these used 24 vCPU-hours."]}}